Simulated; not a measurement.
{"conductor": "HfN (rock salt)", "boundary": "Σ17 (410)[001] symmetric tilt boundary", "disorientation_deg": 28.1, "series": ["The resistance of grain boundaries in HfN (rock salt): symmetric tilt about [001]", "The resistance of the Σ17 (410)[001] symmetric tilt boundary in cubic conductors"], "method": "Landauer transmission at zero bias between two semi-infinite perfect crystals, from plane-wave PAW DFT in our DFT code, in r²SCAN, PBEsol, LAK (the meta-GGA of Lebeda, Aschebrock and Kümmel) and PBEsol+SOC (with spin–orbit coupling), all on one structure. The junction's potential comes from a slab of 170 atoms, with about 15 Å or more of each crystal, k-points that span 57 Å or more, Fermi–Dirac occupations at 300 K and no search for lower electronic states. Each crystal's potential comes from a bulk run of its own. The plane waves fade out smoothly around 510 eV in r²SCAN, 480 eV in PBEsol, 570 eV in LAK and 480 eV in PBEsol+SOC. The conductance per area, G, is averaged over the electrons' energies at 300 K, with the atoms at rest, and is summed over 262 inequivalent k-points in r²SCAN, which the program refined. With G₁ and G₂ the perfect crystals' ballistic conductances, the specific resistance is 1/G − (1/G₁ + 1/G₂)/2, a formula that takes the arriving electrons' directions to be randomised. 1 fΩ m² is 10⁻¹⁵ Ω m². In r²SCAN, PBEsol, LAK and PBEsol+SOC we left out the program's second self-consistent run, at 300 K and on refined k-points.", "structure_found_by": "The clean boundary is flat, ordered and at 0 K. 568 trials on interatomic potentials, ranked by the learned potential PET-MAD, proposed its forms, at the crystal's own composition. r²SCAN relaxed the best in a periodic bicrystal, whose boundaries are about 12 Å apart, and this is the lowest that ended soundly, or the simplest that ties with it. It was then set between two perfect crystals at r²SCAN's lattice, which were held at the offset of that bicrystal's grains, and r²SCAN relaxed the 18 Å between them again, in a slab with about 7 Å or more of each.", "tests": "On 15 ordered grain boundaries in 11 conductors, 25 Å of each crystal in the slab changed the resistance by at most 0.5%. Relaxing a region about 10 Å thicker around each of those boundaries changed its resistance by at most 2%. As a second code, SIESTA with TBtrans repeated 200 of our smaller ordered boundaries in PBEsol, on the same structures and by the same formula. Of those, 95 had a guest, and 183 were drawn at random. It gave no result on 2 more. Our DFT code's whole resistance differed from SIESTA's by a median 1.3%, and by at most 20%.", "lab_check": "We found no usable measurement of the resistance of a boundary or fault in such a compound. On elemental metals' clean boundaries this method missed its lab check, as in earlier studies, since real polycrystals resisted up to several times as much.", "doubts": ["Some of these results are doubtful; see the notes after them."], "results": {"r²SCAN": {"specific_resistance_fOhm_m2": 1.61, "conductance_per_fOhm_m2": 0.395, "perfect_crystal's_ballistic_conductance_per_fOhm_m2": 1.09, "percent_of_channels_reflected": 63.8, "program's_estimate_of_the_k_sum's_error_in_the_conductance_percent": 0.7}, "PBEsol": {"specific_resistance_fOhm_m2": 1.5, "conductance_per_fOhm_m2": 0.414, "perfect_crystal's_ballistic_conductance_per_fOhm_m2": 1.09, "percent_of_channels_reflected": 62.1, "program's_estimate_of_the_k_sum's_error_in_the_conductance_percent": 0.6}, "LAK": {"specific_resistance_fOhm_m2": 1.66, "conductance_per_fOhm_m2": 0.3881, "perfect_crystal's_ballistic_conductance_per_fOhm_m2": 1.09, "percent_of_channels_reflected": 64.3, "program's_estimate_of_the_k_sum's_error_in_the_conductance_percent": 0.8}, "PBEsol+SOC": {"specific_resistance_fOhm_m2": 1.52, "conductance_per_fOhm_m2": 0.4052, "perfect_crystal's_ballistic_conductance_per_fOhm_m2": 1.06, "percent_of_channels_reflected": 61.7, "program's_estimate_of_the_k_sum's_error_in_the_conductance_percent": 0.8}}, "range_across_methods_as_percent_of_their_mean": 9.9, "resistivity_that_one_such_boundary_across_a_line_every_10_nm_would_add_uOhm_cm": {"r²SCAN": 16.1, "PBEsol": 15.0, "LAK": 16.6, "PBEsol+SOC": 15.2}, "copper_calculated_likewise": {"boundary": "Σ5 (210)[001] symmetric tilt boundary", "specific_resistance_fOhm_m2": {"r²SCAN": 0.142, "PBEsol": 0.14, "LAK": 0.146}, "this_boundary's_over_that": {"r²SCAN": 11, "PBEsol": 11, "LAK": 11}}, "the_boundary": {"about": "In r²SCAN, for the clean boundary in the periodic bicrystal. A bond joins unlike atoms within 2.83 Å. An atom is disturbed if its neighbours lie, as a root mean square, over a tenth of the shortest bond from their places in either grain.", "lattice_constants_A": [4.525, 4.525, 4.525], "energy_J_m2": 2.002, "excess_volume_A3_per_A2": 0.83, "repeat's_area_A2": 42.2, "the_boundary's_plane_is": "no mirror or glide plane", "disturbed_atoms_per_nm2": 47.4, "net_bonds_missing_per_nm2": 14.2, "shortest_distances_A": {"bicrystal": {"Hf–Hf": 2.95, "Hf–N": 2.13, "N–N": 2.87}, "bulk": {"Hf–Hf": 3.2, "Hf–N": 2.26, "N–N": 3.2}}}, "its_electrons": {"method": "r²SCAN", "percent_reflected_at_0.15_eV_below_the_Fermi_level_at_it_and_0.15_eV_above": [63, 64, 65], "least_and_most_Bader_charge_e": {"between_the_crystals": {"N": [-2.03, -1.89], "Hf": [1.56, 2.17]}, "in_the_lower_crystal": {"N": -2.02, "Hf": 2.02}}}, "structure": {"repeat_in_the_plane_A": [[4.5253, 0.0, 0.0], [2.2627, 9.3292, 0.0]], "lower_crystal": {"fills_the_heights_below_A": 3.587, "vectors_A": [[-4.5253, 0.0, 0.0], [-2.2627, -9.3292, 0.0], [-2.2627, -2.1951, 0.5488]], "atoms_A": [["Hf", 4.525, 7.546, 6.057], ["N", 6.788, 5.9, 8.8]]}, "atoms_between_A": [["N", 4.525, 6.993, 3.857], ["Hf", 2.263, 6.99, 3.884], ["N", 2.263, 4.802, 4.401], ["Hf", 4.525, 4.801, 4.412], ["N", 4.525, 2.609, 4.965], ["Hf", 2.263, 2.624, 4.97], ["N", 2.263, 0.412, 5.476], ["Hf", 4.525, 0.414, 5.503], ["N", 2.263, 7.527, 6.032], ["Hf", 4.525, 7.533, 6.055], ["Hf", 2.263, 5.34, 6.615], ["N", 4.525, 5.36, 6.646], ["Hf", 4.525, 3.177, 7.171], ["N", 2.263, 3.185, 7.219], ["Hf", 2.263, 0.992, 7.64], ["N", 4.525, 0.988, 7.711], ["Hf", 2.263, 8.119, 8.182], ["N", 4.525, 8.087, 8.227], ["N", 2.263, 5.905, 8.877], ["Hf", 4.525, 5.904, 8.916], ["N", 4.525, 3.735, 9.456], ["Hf", 2.263, 3.669, 9.522], ["N", 2.263, 1.535, 9.822], ["Hf", 4.525, 1.511, 9.908], ["Hf", 4.525, 8.784, 10.284], ["N", 2.263, 8.674, 10.29], ["N", 4.525, 6.535, 11.016], ["Hf", 2.263, 6.606, 11.117], ["N", 2.263, 4.236, 11.667], ["Hf", 4.525, 4.21, 11.747], ["Hf", 4.525, 7.544, 12.949], ["N", 2.263, 7.745, 12.997], ["Hf", 4.525, 0.777, 13.274], ["N", 2.263, 0.771, 13.488], ["Hf", 2.263, 3.111, 13.626], ["N", 4.525, 2.988, 13.854], ["Hf", 4.525, 5.079, 14.679], ["N", 2.263, 5.035, 14.728], ["Hf", 2.263, 7.238, 15.082], ["N", 4.525, 7.3, 15.182], ["N", 4.525, 0.16, 15.535], ["Hf", 2.263, 0.175, 15.569], ["Hf", 4.525, 2.346, 16.132], ["N", 2.263, 2.338, 16.17], ["N", 4.525, 4.518, 16.805], ["Hf", 2.263, 4.483, 16.815], ["N", 2.263, 6.717, 17.316], ["Hf", 4.525, 6.739, 17.335], ["N", 4.525, 8.933, 17.829], ["Hf", 2.263, 8.939, 17.859], ["N", 4.525, 1.787, 18.365], ["Hf", 2.263, 1.764, 18.44], ["N", 2.263, 3.968, 18.971], ["Hf", 4.525, 3.954, 18.976], ["N", 4.525, 6.169, 19.517], ["Hf", 2.263, 6.171, 19.521], ["N", 2.263, 8.364, 20.059], ["Hf", 4.525, 8.378, 20.053], ["N", 2.263, 1.225, 20.633], ["Hf", 4.525, 1.229, 20.595], ["N", 4.525, 3.421, 21.179], ["Hf", 2.263, 3.427, 21.132]], "upper_crystal": {"fills_the_heights_above_A": 21.434, "vectors_A": [[4.5253, 0.0, 0.0], [2.2627, 9.3292, 0.0], [2.2627, 2.1951, 0.5488]], "atoms_A": [["Hf", 2.263, 1.783, 18.416], ["N", 0.0, 3.429, 21.16]]}}, "notes_on_the_results": {"doubts": ["In the transmission's longer slab r²SCAN leaves a force of 0.31 eV/Å on a relaxed atom."]}, "run_times": ["r²SCAN relaxation between two leads, in our DFT code (114 atoms): 454 s on 32 vCPUs (AMD EPYC 9755).", "r²SCAN transmission in our DFT code (170 atoms): 117 s on one H100.", "PBEsol transmission in our DFT code (170 atoms): 102 s on one H100.", "LAK transmission in our DFT code (170 atoms): 139 s on one H100.", "PBEsol+SOC transmission in our DFT code (170 atoms): 812 s on one H100."]}